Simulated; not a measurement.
{"formula": "Tl2OsI2Br4", "space_group": "C2/m", "property": "band gap", "method": {"name": "HSE06, without phonons or spin–orbit coupling", "program": "dft", "known_error": "In our one test on a magnet of a 4d or 5d metal HSE06's gap was about 2 eV wider than the measured one, and in 44 magnetic insulators of 3d metals it missed by 0.7 eV on average."}, "notes": ["Whether the gap is direct is judged in the zone of the magnetic cell, which is twice as large as the crystal's primitive cell and folds its bands.", "Spin–orbit coupling, which is left out, may change this gap.", "The remaining notes are on the crystal's structure and ground state.", "The crystal's structure is within 0.1 Å of space group I4/m.", "The magnetic orders were compared without spin–orbit coupling, which is strong on Os, and can change which is lowest.", "r²SCAN+rVV10 can choose the wrong magnetic order, or give one to a crystal that really has none."], "structure": {"cell": {"a": 10.094, "b": 11.21, "c": 7.109, "beta": 135.09}, "sites": [["Tl", "4h", 0, 0.2469, 0.5], ["Os", "2a", 0, 0, 0], ["I", "4g", 0, 0.2402, 0], ["Br", "4i", 0.189, 0, 0.8954], ["Br", "4i", 0.2932, 0, 0.4831]], "relaxed_in": "r²SCAN+rVV10", "starting_structure": "a calculated one from the Alexandria database"}, "values": {"band_gap_eV": 0.9, "gap_type": "indirect", "least_direct_gap_eV": 1.24, "band_gap_with_spin_orbit_eV": null}, "ground_state": {"method": "r²SCAN+rVV10", "program": "dft", "energy_above_hull_meV_per_atom": 18, "band_gap_eV": 0.1, "band_gap_with_spin_orbit_eV": 0.11, "magnetic_order": "antiferromagnetic"}, "notes_on_the_results": {"notes": ["HSE06 with spin–orbit coupling isn't set up here for magnets. The change that the coupling makes in r²SCAN+rVV10 would leave a gap of 0.90 eV, but what it does to this partly filled shell there needn't hold in HSE06."]}, "run_times": {"this_property": ["HSE06 single point with band energies, 2 runs (18 atoms, 12 k-points, bands at 11 k-points, spin-polarised): 2.2 to 2.3 min each on 16 vCPUs (Intel Xeon).", "PBEsol+U single point, 2 runs (18 atoms, 4 k-points, spin-polarised): 16 to 19 s each on 4 vCPUs (Intel Xeon).", "PBEsol+U search for the lowest filling of the orbitals (18 atoms, 4 k-points, spin-polarised, light settings): 1.8 min on 4 vCPUs (Intel Xeon).", "Together these used 81 vCPU-minutes."]}}